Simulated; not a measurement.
{"material": "amorphous Hf₅₀Al₂₅La₂₅ oxynitride with 11% N", "nominal_atomic_percent": {"Al": 9.4, "Hf": 18.81, "La": 9.4, "N": 6.86, "O": 55.53}, "how_its_cells_were_made": "The learned potential PET-MAD-S 1.6 cooled 6 melts of about 101 atoms (starting temperature 4200 to 4500 K) at 92 to 99 K/ps, with its pressure corrected to DFT's, to 45% of their starting temperature, and then to 300 K in a few ps. VASP, in r²SCAN+rVV10 without spin, then relaxed each glass's atoms and volume at 0 K. Springs kept the hot anions from pairing. So fast a quench leaves more disorder than a real glass has, and the composition may really crystallise or unmix.", "cell": "Number 1 of 6. One cell's values scatter about the glass's.", "atoms_in_the_cell": {"Al": 9, "Hf": 19, "La": 10, "N": 7, "O": 56}, "structure": {"method": "A learned potential's quench, last relaxed in r²SCAN+rVV10 by our DFT code.", "cubic_cell_side_angstrom": 11.065, "positions_angstrom": {"Al": [[6.43, 4.03, 9.52], [10.22, 10.14, 4.63], [2.76, 2.28, 6.63], [5.35, 1.5, 8.19], [0.45, 8.53, 0.03], [2.59, 7.76, 8.97], [0.42, 2.28, 0.65], [3.25, 1.3, 0.04], [4.33, 5.65, 8.24]], "Hf": [[5.53, 10.41, 5.7], [2.05, 4.98, 4.2], [5.43, 7.89, 10.74], [2.53, 4.27, 10.06], [8.02, 9.29, 2.98], [0.63, 1.03, 8.62], [9.43, 0.28, 1.18], [8.33, 9.21, 10.05], [1.05, 8.59, 3.25], [7.53, 1.2, 4.22], [8.52, 1.74, 9.68], [4.54, 4.69, 1.43], [6.03, 10.96, 0.36], [9.03, 11.03, 7.12], [3.4, 10.44, 8.66], [1.13, 4.85, 7.16], [1.96, 10.57, 5.57], [3.37, 7.46, 5.93], [0.48, 5.34, 1.43]], "La": [[10.96, 8.11, 7.42], [4.98, 7.92, 3.09], [9.21, 6.18, 3.82], [6.94, 7.16, 7.18], [8.85, 3.95, 6.85], [3.42, 1.5, 3.11], [10.88, 2.19, 4.06], [9.12, 5.88, 10.15], [7.82, 3.54, 1.64], [5.35, 4.24, 4.87]], "N": [[2.76, 8.82, 7.34], [9.54, 5.14, 1.81], [2.23, 0.56, 7.35], [7.73, 1.23, 0.53], [8.2, 10.92, 8.96], [9.08, 0.07, 3.28], [2.51, 5.92, 8.6]], "O": [[10.54, 1.31, 10.49], [6.08, 4.78, 2.8], [0.66, 3.84, 10.92], [1.03, 8.37, 9.46], [10.45, 5.48, 7.96], [7.75, 5.59, 5.66], [1.46, 8.86, 1.41], [4.53, 2.31, 6.84], [8.88, 7.94, 8.59], [3.63, 8.8, 9.97], [10.39, 0.55, 5.68], [4.41, 0.65, 1.22], [5.32, 8.45, 5.71], [3.61, 3.07, 0.17], [1.05, 3.89, 2.84], [0.85, 10.67, 3.68], [5.14, 10.84, 7.63], [8.51, 2.91, 4.5], [5.4, 9.25, 1.31], [10.8, 10.43, 8.06], [9.97, 8.6, 3.4], [1.58, 6.42, 5.91], [8.93, 9.39, 5.9], [3.87, 10.89, 4.87], [6.26, 9.61, 9.97], [8.37, 3.7, 10.26], [7.33, 7.51, 3.4], [0.46, 9.1, 5.44], [7.24, 0.67, 6.11], [4.75, 5.97, 6.57], [10.11, 9.64, 0.04], [10.98, 6.86, 0.22], [0.85, 6.48, 3.18], [4.62, 4.18, 9.08], [2.0, 1.63, 5.07], [3.62, 3.86, 3.18], [4.64, 0.9, 9.78], [5.24, 6.96, 8.94], [1.85, 1.49, 1.24], [2.66, 3.99, 5.9], [11.01, 4.25, 5.54], [6.07, 4.24, 0.19], [9.78, 1.92, 7.96], [6.52, 10.29, 3.89], [2.78, 8.64, 4.33], [1.65, 3.09, 8.22], [3.71, 6.18, 4.17], [4.8, 6.65, 1.15], [6.77, 2.43, 8.68], [2.61, 5.41, 0.61], [10.17, 2.11, 1.79], [7.43, 7.42, 10.78], [5.84, 2.02, 3.7], [7.87, 9.83, 1.1], [7.3, 5.16, 8.4], [2.12, 0.46, 9.94]]}}, "density": {"method": "The volume that VASP's r²SCAN+rVV10 gave after the learned potential's quench.", "known_error": "It was 4% from the measured density (root mean square) in 45 oxide glasses and dense films.", "g_per_cm3": 7.38}, "thermal_conductivity": {"method": "Calculated by the harmonic theory of Allen and Feldman, in r²SCAN+rVV10 without spin, by our plane-wave PAW DFT code. That relaxed the cell's atoms again at its volume, to 0.003 eV/Å, and found its force constants by perturbation theory, at 500 eV and Γ. They were interpolated to 4×4×4 wavevectors, with the long-ranged forces of the Born charges. A mode's diffusivity sums its couplings to the others by the heat flux, and we gave that sum's delta function a Gaussian's standard deviation of 1.1 meV, which is four spacings of the lower half of the modes. The modes have Bose–Einstein statistics, and the structure is frozen at every temperature. Anharmonicity, the long free paths of sound waves, any electrons' heat and a film's interfaces are left out.", "known_error": "It usually reads low, and it failed its check on films. For about 55 bulk oxide glasses at room temperature, it gave a median 0.8 of the measured value, and 0.65 to 1.1 for eight in ten. About a quarter of those were measured as diffusivities, which we multiplied by our own heat capacities. For 19 oxide and nitride films the median was 0.8 too, but that range was 0.5 to 1.6, and it predicted the changes between one laboratory's films no better than assuming none. In–Zn and In–Ga–Zn oxides read 0.45 to 0.75, and no oxide of Hf or Zr could be checked. Other temperatures are nearly unchecked, and the cold values can be much lower still, as Si₃N₄'s was at 100 K.", "cautions": ["Some of these results are doubtful; see the notes after them."], "at_300_k_w_per_m_k": 0.741, "along_x_y_and_z_at_300_k_w_per_m_k": [0.748, 0.757, 0.716], "by_temperature_w_per_m_k": {"100 K": 0.379, "150 K": 0.513, "200 K": 0.614, "250 K": 0.688, "300 K": 0.741, "400 K": 0.807, "500 K": 0.844, "600 K": 0.867}, "notes_on_the_results": {"cautions": ["In this cell, some interpolated modes away from Γ are imaginary, and are left out."]}}, "dielectric_response": {"method": "Perturbation theory in r²SCAN+rVV10 by our DFT code, on a shifted 2×2×2 mesh, with the ions' part from the harmonic modes at Γ. One soft mode can dominate that part in a cell.", "known_error": "These weren't themselves checked against measurements. In 356 oxide cells both constants were a median 2% above those of a method in VASP, whose static constant erred by about 25% against measured oxides. That one was 1.6 to 1.8 times too high for five of nine films with much La or Zr, and only 0.4 to 0.6 of the four highest measured constants, those of Nb₂O₅, SrTa₂O₆, LaLuO₃ and a bismuth borate.", "electronic_dielectric_constant": 4.29, "static_dielectric_constant": 24.7, "mean_born_charges_e": {"Al": 2.89, "Hf": 4.69, "La": 4.19, "N": -3.02, "O": -2.42}}, "run_times": ["r²SCAN+rVV10 relaxation, perturbation theory with a field and Allen–Feldman sums in our DFT code (101 atoms): 864 s on 16 vCPUs (AMD EPYC)."]}